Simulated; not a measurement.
{"series": "decomposition of an adsorbed fragment, as the site changes (reaction: SnH₂* → SnH* + H*; crystal: Si; face: (001)-2×1; cover of the other sites: none)", "what_changes": "the site", "about": "These values are gathered from the members' own records, and the series may have further members that aren't given here. A pair of members is compared in the methods that have both. The methods disagree on it if two put it in opposite orders, each by more than any stated margin, and it's otherwise too close to tell if one is within that margin. Signs are counted likewise. A percentage is null where the mean size is within the margin. Agreement between methods doesn't show that they're right.", "quantities": [{"quantity": "the barrier from the lowest earlier minimum on the surface to the saddle, in eV", "methods_and_checks": ["Plane-wave PAW DFT on slabs in the DFT code, with no zero-point terms. A learned potential proposed the structures, r²SCAN+rVV10 converged them, and any other method is a single point on those. This sort of step missed our check against measurements. Against a barrier that we estimated from the measured lifetime of SiH₃ on Si(001) and an assumed prefactor, with zero-point terms added and the lowest of our mechanisms, r²SCAN+rVV10 was 0.34 eV too low (36% of its size). On the same structures the error was 0.34 eV (37%) in HSE06-D3(BJ), 0.53 eV (56%) in rev-vdW-DF2, 0.40 eV (43%) in RPBE. RPBE has no dispersion term, so can put a state that dispersion binds, as it does a large adsorbed molecule, far too high. The methods' agreement is therefore also counted without it."], "members": [{"member": "bridging neighbouring atoms of two dimers in one row (Si and Si)", "note": "Its own record lists a doubt.", "r²SCAN+rVV10": 0.58, "HSE06-D3(BJ)": 0.59, "rev-vdW-DF2": 0.3, "RPBE": 0.37}, {"member": "bridging the two atoms of one dimer (Si and Si)", "note": "Its own record lists a doubt.", "r²SCAN+rVV10": 0.52, "HSE06-D3(BJ)": 0.63, "rev-vdW-DF2": 0.45, "RPBE": 0.51}], "agreement": {"margin": 0.03, "all methods but RPBE": {"on_each_member's_sign": {"agree": 2, "disagree": 0}, "on_each_pair's_order": {"agree": 0, "disagree": 1}}, "all methods": {"on_each_member's_sign": {"agree": 2, "disagree": 0}, "on_each_pair's_order": {"agree": 0, "disagree": 1}}, "HSE06-D3(BJ) against r²SCAN+rVV10": {"on_each_member's_sign": {"agree": 2, "disagree": 0}, "on_each_pair's_order": {"agree": 0, "disagree": 1}, "mean_difference": 0.06, "mean_absolute_difference_as_percent_of_the_mean_size": 10.9, "mean_absolute_difference_in_changes_between_members_as_percent_of_their_mean_size": 166.7}, "rev-vdW-DF2 against r²SCAN+rVV10": {"on_each_member's_sign": {"agree": 2, "disagree": 0}, "on_each_pair's_order": {"agree": 0, "disagree": 1}, "mean_difference": -0.175, "mean_absolute_difference_as_percent_of_the_mean_size": 31.8, "mean_absolute_difference_in_changes_between_members_as_percent_of_their_mean_size": 350.0}, "RPBE against r²SCAN+rVV10": {"on_each_member's_sign": {"agree": 2, "disagree": 0}, "on_each_pair's_order": {"agree": 0, "disagree": 1}, "mean_difference": -0.11, "mean_absolute_difference_as_percent_of_the_mean_size": 20.0, "mean_absolute_difference_in_changes_between_members_as_percent_of_their_mean_size": 333.3}}}, {"quantity": "the largest rise on the whole way from the reactants to the products, any desorption included, in eV", "methods_and_checks": ["Plane-wave PAW DFT on slabs in the DFT code, with no zero-point terms. A learned potential proposed the structures, r²SCAN+rVV10 converged them, and any other method is a single point on those. This sort of step missed our check against measurements. Against a barrier that we estimated from the measured lifetime of SiH₃ on Si(001) and an assumed prefactor, with zero-point terms added and the lowest of our mechanisms, r²SCAN+rVV10 was 0.34 eV too low (36% of its size). On the same structures the error was 0.34 eV (37%) in HSE06-D3(BJ), 0.53 eV (56%) in rev-vdW-DF2, 0.40 eV (43%) in RPBE. RPBE has no dispersion term, so can put a state that dispersion binds, as it does a large adsorbed molecule, far too high. The methods' agreement is therefore also counted without it."], "members": [{"member": "bridging neighbouring atoms of two dimers in one row (Si and Si)", "note": "Its own record lists a doubt.", "r²SCAN+rVV10": 0.58, "HSE06-D3(BJ)": 0.59, "rev-vdW-DF2": 0.3, "RPBE": 0.37}, {"member": "bridging the two atoms of one dimer (Si and Si)", "note": "Its own record lists a doubt.", "r²SCAN+rVV10": 0.52, "HSE06-D3(BJ)": 0.63, "rev-vdW-DF2": 0.45, "RPBE": 0.51}], "agreement": {"margin": 0.03, "all methods but RPBE": {"on_each_member's_sign": {"agree": 2, "disagree": 0}, "on_each_pair's_order": {"agree": 0, "disagree": 1}}, "all methods": {"on_each_member's_sign": {"agree": 2, "disagree": 0}, "on_each_pair's_order": {"agree": 0, "disagree": 1}}, "HSE06-D3(BJ) against r²SCAN+rVV10": {"on_each_member's_sign": {"agree": 2, "disagree": 0}, "on_each_pair's_order": {"agree": 0, "disagree": 1}, "mean_difference": 0.06, "mean_absolute_difference_as_percent_of_the_mean_size": 10.9, "mean_absolute_difference_in_changes_between_members_as_percent_of_their_mean_size": 166.7}, "rev-vdW-DF2 against r²SCAN+rVV10": {"on_each_member's_sign": {"agree": 2, "disagree": 0}, "on_each_pair's_order": {"agree": 0, "disagree": 1}, "mean_difference": -0.175, "mean_absolute_difference_as_percent_of_the_mean_size": 31.8, "mean_absolute_difference_in_changes_between_members_as_percent_of_their_mean_size": 350.0}, "RPBE against r²SCAN+rVV10": {"on_each_member's_sign": {"agree": 2, "disagree": 0}, "on_each_pair's_order": {"agree": 0, "disagree": 1}, "mean_difference": -0.11, "mean_absolute_difference_as_percent_of_the_mean_size": 20.0, "mean_absolute_difference_in_changes_between_members_as_percent_of_their_mean_size": 333.3}}}, {"quantity": "the reaction energy, in eV", "methods_and_checks": ["Plane-wave PAW DFT on slabs in the DFT code, with no zero-point terms. A learned potential proposed the structures, r²SCAN+rVV10 converged them, and any other method is a single point on those. This sort of step missed our check against measurements. Against a barrier that we estimated from the measured lifetime of SiH₃ on Si(001) and an assumed prefactor, with zero-point terms added and the lowest of our mechanisms, r²SCAN+rVV10 was 0.34 eV too low (36% of its size). On the same structures the error was 0.34 eV (37%) in HSE06-D3(BJ), 0.53 eV (56%) in rev-vdW-DF2, 0.40 eV (43%) in RPBE. RPBE has no dispersion term, so can put a state that dispersion binds, as it does a large adsorbed molecule, far too high. The methods' agreement is therefore also counted without it."], "members": [{"member": "bridging neighbouring atoms of two dimers in one row (Si and Si)", "note": "Its own record lists a doubt.", "r²SCAN+rVV10": -0.88, "HSE06-D3(BJ)": -0.86, "rev-vdW-DF2": -1.1, "RPBE": -0.95}, {"member": "bridging the two atoms of one dimer (Si and Si)", "note": "Its own record lists a doubt.", "r²SCAN+rVV10": -0.69, "HSE06-D3(BJ)": -0.57, "rev-vdW-DF2": -0.63, "RPBE": -0.57}], "agreement": {"margin": 0.03, "all methods but RPBE": {"on_each_member's_sign": {"agree": 2, "disagree": 0}, "on_each_pair's_order": {"agree": 1, "disagree": 0}}, "all methods": {"on_each_member's_sign": {"agree": 2, "disagree": 0}, "on_each_pair's_order": {"agree": 1, "disagree": 0}}, "HSE06-D3(BJ) against r²SCAN+rVV10": {"on_each_member's_sign": {"agree": 2, "disagree": 0}, "on_each_pair's_order": {"agree": 1, "disagree": 0}, "mean_difference": 0.07, "mean_absolute_difference_as_percent_of_the_mean_size": 8.9, "mean_absolute_difference_in_changes_between_members_as_percent_of_their_mean_size": 52.6}, "rev-vdW-DF2 against r²SCAN+rVV10": {"on_each_member's_sign": {"agree": 2, "disagree": 0}, "on_each_pair's_order": {"agree": 1, "disagree": 0}, "mean_difference": -0.08, "mean_absolute_difference_as_percent_of_the_mean_size": 17.8, "mean_absolute_difference_in_changes_between_members_as_percent_of_their_mean_size": 147.4}, "RPBE against r²SCAN+rVV10": {"on_each_member's_sign": {"agree": 2, "disagree": 0}, "on_each_pair's_order": {"agree": 1, "disagree": 0}, "mean_difference": 0.025, "mean_absolute_difference_as_percent_of_the_mean_size": 12.1, "mean_absolute_difference_in_changes_between_members_as_percent_of_their_mean_size": 100.0}}}]}